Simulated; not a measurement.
{"material": "HfMo₂ on GaAs(001)", "family": "metallic compounds on III–V and II–VI semiconductors", "design": {"semiconductor": "GaAs", "face": "(001)", "contact": "HfMo2"}, "name": "HfMo₂ on GaAs(001)", "semiconductor": "GaAs", "semiconductor_face": "(001)", "contact": "HfMo2", "contact_structure": "relaxed from COD 1522747", "contact_space_group": "Fd-3m", "spin": "none, so any magnetic order is left out", "terminating_element": null, "segregated_element": null, "method": "Periodic cells of alternating semiconductor and contact, each with two interfaces and its own orientation of the contact, which takes the strain. The learned potential PET-MAD chose each cell's endings and arrangement. Our DFT code then relaxed all but the semiconductor's middle in r²SCAN (PAW, 480 eV). A barrier joins r²SCAN's Fermi level to the bulk's HSE06 band edges through the electrostatic potential in that middle, with spin–orbit coupling in the valence edge. It and the interface energy are means of the cell's two interfaces. The interface energy is against the bulk semiconductor and the strained contact, whose strain energy is the learned potential's, at the chemical potentials given, which are in the middle of any range that is left free, and against the pure element for any added atoms. That with no reservoir has each cell at the potentials that favour it least, of those that the two crystals allow. A relaxation has settled once its forces are under 0.12 eV/Å and the next step promises under 0.03 eV, or once they are under 0.35 eV/Å and two steps have gained under 0.03 eV.", "check_against_measurements": {"summary": "This method failed its comparison with measurements on such contacts. Against 47 published barriers of cleanly laid contacts on III–V crystals, nearly all pure metals and two on an antimony-covered face, it was 0.30 eV off (root mean square), and 0.19 eV too low on average. The difference between two contacts on one crystal was 0.22 eV off, which is worse than the 0.17 eV of predicting none, though the difference between two semiconductors under one metal did beat that. These compounds, the ordered alloys and interface energies are unchecked. So these values are this method's, and aren't known to be a real contact's.", "properties": {}}, "notes": ["arsenic's chemical potential is against its layers as r²SCAN relaxed them, which lie much further apart than in grey arsenic", "every interface is clean and at 0 K; the search lets the outer 3 to 4 Å of each crystal mix, which for a reactive metal can take up most or all of the contact, as that may be only 11 Å thick", "the search is short and can miss the lowest arrangement, and the barriers have no image lowering or band bending", "the k-mesh is shifted to leave out the zone's centre, so states at a band's very edge aren't sampled; a negative barrier means that the Fermi level lies in the band, and its size is rough", "VASP supplied the band edges' small steps from the k-mesh to the true extrema, and the spin–orbit shift"], "caution": "Some of these results are doubtful; see the notes after them.", "electron_barrier_eV": 0.51, "hole_barrier_eV": 0.71, "hse06_band_gap_eV": 1.23, "interface_energy_J_per_m2": 0.3, "interface_energy_with_no_reservoir_J_per_m2": 0.73, "values_are": "means over the cells", "cells_without_a_result": 0, "barrier_standard_error_eV": 0.17, "barrier_standard_error_is": "from the difference between a cell's two interfaces", "chemical_potentials_against_the_elements_eV": {"Ga": -0.45, "As": -0.45, "Hf": -0.25, "Mo": -0.13}, "cells": [{"contact_face": "(311)", "contact_strains_percent": [6.2, -3.9], "area_angstrom2": 48.2, "formula": "As27Ga24Hf14Mo20", "electron_barrier_eV": 0.42, "hole_barrier_eV": 0.81, "interface_energy_J_per_m2": 0.34, "rough_electron_barriers_at_the_semiconductors_upper_and_lower_faces_from_the_field_in_its_middle_eV": [0.7, 0.14], "k_mesh": [6, 4, 1], "largest_force_eV_per_angstrom": 0.086, "relaxation_settled": true, "thickest_mixed_layer_angstrom": 2.5, "contact_atoms": 34, "contact_atoms_over_3.6_angstrom_from_the_semiconductors": 15, "structure_from_the_learned_potential": {"lattice_angstrom": [[4.01, 4.01, 0.0], [-8.019, 4.01, 0.0], [-3.962, 1.291, 36.288]], "species": ["Hf", "Mo", "Mo", "Mo", "Hf", "Mo", "As", "Hf", "Mo", "Hf", "Mo", "Mo", "As", "As", "Hf", "Ga", "Ga", "Ga", "As", "As", "As", "Ga", "Ga", "Ga", "As", "As", "As", "Ga", "Ga", "Ga", "As", "As", "As", "Ga", "Ga", "Ga", "As", "As", "As", "Ga", "Ga", "Ga", "As", "As", "As", "Ga", "Ga", "Ga", "As", "As", "As", "Ga", "Ga", "Ga", "Ga", "As", "As", "As", "Ga", "Ga", "Hf", "Hf", "As", "As", "As", "Hf", "Mo", "Hf", "Mo", "Mo", "Mo", "Hf", "Mo", "Hf", "Mo", "Mo", "Mo", "Hf", "Mo", "Hf", "Mo", "Mo", "Mo", "Hf", "Mo"], "cartesian_positions_angstrom": [[2.311, 4.528, -15.615], [-4.85, 5.575, -15.285], [-6.862, 3.549, -15.267], [-0.827, 3.581, -15.312], [-3.906, 2.71, -15.01], [0.816, 1.942, -14.112], [0.614, 4.494, -13.324], [-2.341, 5.195, -13.304], [-5.639, 4.266, -13.022], [3.3, 3.307, -12.9], [-1.536, 2.367, -12.914], [-3.888, 2.707, -11.976], [0.375, 1.311, -11.527], [-4.065, 5.253, -11.163], [-0.187, 3.976, -10.746], [-1.851, 6.341, -10.347], [-2.339, 2.109, -10.049], [-5.981, 5.987, -9.779], [1.956, 4.094, -8.576], [-1.9, 4.122, -8.6], [-6.082, 3.951, -8.483], [-4.008, 3.996, -7.16], [-0.009, 4.008, -7.053], [3.994, 4.003, -7.059], [-4.022, 5.982, -5.703], [-0.008, 2.0, -5.671], [-3.989, 2.022, -5.693], [-2.005, 2.005, -4.253], [-2.005, 6.015, -4.253], [-6.015, 6.015, -4.253], [-2.005, 4.01, -2.835], [-6.015, 4.01, -2.835], [2.005, 4.01, -2.835], [0.0, 0.0, -1.418], [0.0, 4.01, -1.418], [-4.01, 4.01, -1.418], [0.0, 2.005, 0.0], [0.0, 6.015, 0.0], [-4.01, 6.015, 0.0], [-2.005, 6.015, 1.418], [2.005, 2.005, 1.418], [-2.005, 2.005, 1.418], [-6.015, 4.01, 2.835], [2.005, 4.01, 2.835], [-2.005, 4.01, 2.835], [0.0, 4.01, 4.253], [-4.01, 4.01, 4.253], [0.0, 0.0, 4.253], [-0.143, 6.02, 5.647], [-3.881, 6.009, 5.674], [0.002, 2.016, 5.731], [-1.989, 5.973, 7.269], [-5.763, 5.946, 7.117], [-2.311, 2.02, 7.118], [-0.065, 2.496, 8.236], [1.989, 4.028, 8.532], [-5.938, 4.001, 8.707], [-2.094, 4.024, 8.764], [-0.015, 0.631, 9.964], [-4.112, 4.753, 10.281], [0.146, 3.698, 10.6], [-2.672, 6.91, 11.77], [1.887, 2.252, 12.052], [-3.887, 1.93, 12.154], [-1.811, 4.038, 12.342], [-1.046, 1.12, 12.463], [-4.323, 4.423, 12.926], [0.438, 3.63, 14.089], [-6.656, 4.743, 14.196], [-4.637, 6.752, 14.198], [-2.684, 2.71, 14.326], [-1.754, 5.856, 14.594], [-0.978, 1.069, 15.406], [-4.275, 4.361, 16.156], [0.642, 5.438, 16.535], [-3.357, 7.449, 16.488], [-1.354, 3.446, 16.541], [1.569, 2.528, 16.802], [-1.714, 5.805, 17.613], [-0.975, 1.057, 18.49], [-4.066, 6.157, 18.725], [-0.057, 4.162, 18.778], [-6.083, 4.15, 18.717], [-3.164, 3.258, 19.048], [1.587, 2.49, 19.906]]}, "structure_relaxed_in_r2scan": {"lattice_angstrom": [[4.01, 4.01, 0.0], [-8.019, 4.01, 0.0], [-3.911, 1.211, 36.234]], "species": ["Hf", "Mo", "Mo", "Mo", "Hf", "Mo", "As", "Hf", "Mo", "Hf", "Mo", "Mo", "As", "As", "Hf", "Ga", "Ga", "Ga", "As", "As", "As", "Ga", "Ga", "Ga", "As", "As", "As", "Ga", "Ga", "Ga", "As", "As", "As", "Ga", "Ga", "Ga", "As", "As", "As", "Ga", "Ga", "Ga", "As", "As", "As", "Ga", "Ga", "Ga", "As", "As", "As", "Ga", "Ga", "Ga", "Ga", "As", "As", "As", "Ga", "Ga", "Hf", "Hf", "As", "As", "As", "Hf", "Mo", "Hf", "Mo", "Mo", "Mo", "Hf", "Mo", "Hf", "Mo", "Mo", "Mo", "Hf", "Mo", "Hf", "Mo", "Mo", "Mo", "Hf", "Mo"], "cartesian_positions_angstrom": [[2.281, 4.589, -15.628], [-4.848, 5.654, -15.26], [-6.866, 3.637, -15.256], [-0.854, 3.65, -15.281], [-3.932, 2.792, -14.98], [0.793, 2.011, -14.129], [0.648, 4.57, -13.304], [-2.375, 5.228, -13.284], [-5.63, 4.313, -13.011], [3.299, 3.36, -12.919], [-1.525, 2.45, -12.924], [-3.872, 2.765, -11.945], [0.357, 1.341, -11.516], [-4.097, 5.303, -11.131], [-0.31, 3.996, -10.83], [-1.902, 6.368, -10.43], [-2.39, 2.098, -9.981], [-6.018, 5.99, -9.739], [1.972, 4.093, -8.524], [-1.906, 4.125, -8.552], [-6.077, 3.914, -8.487], [-3.997, 3.973, -7.159], [-0.002, 3.988, -7.044], [4.0, 3.974, -7.056], [-4.024, 5.963, -5.689], [-0.001, 1.978, -5.66], [-3.992, 2.008, -5.674], [-2.005, 2.005, -4.253], [-2.005, 6.015, -4.253], [-6.015, 6.015, -4.253], [-2.005, 4.01, -2.835], [-6.015, 4.01, -2.835], [2.005, 4.01, -2.835], [0.0, 0.0, -1.418], [0.0, 4.01, -1.418], [-4.01, 4.01, -1.418], [0.0, 2.005, 0.0], [0.0, 6.015, 0.0], [-4.01, 6.015, 0.0], [-2.005, 6.015, 1.418], [2.005, 2.005, 1.418], [-2.005, 2.005, 1.418], [-6.015, 4.01, 2.835], [2.005, 4.01, 2.835], [-2.005, 4.01, 2.835], [0.0, 4.01, 4.253], [-4.01, 4.01, 4.253], [0.0, 0.0, 4.253], [-0.04, 6.043, 5.69], [-3.958, 6.016, 5.667], [-0.034, 2.018, 5.665], [-2.011, 6.03, 7.206], [-5.993, 6.041, 7.007], [-2.046, 2.233, 7.098], [-0.053, 1.2, 9.565], [1.846, 4.091, 8.337], [-6.024, 4.092, 8.613], [-1.984, 4.104, 8.729], [-0.897, -1.054, 10.216], [-4.046, 4.588, 10.119], [0.198, 3.776, 10.455], [-2.519, 7.207, 11.654], [1.636, 2.146, 12.102], [-3.903, 1.896, 12.106], [-1.75, 3.998, 12.229], [-1.017, 1.104, 12.346], [-4.215, 4.477, 12.864], [0.468, 3.661, 14.07], [-6.64, 4.707, 14.209], [-4.615, 6.735, 14.082], [-2.645, 2.722, 14.228], [-1.744, 5.864, 14.474], [-0.972, 1.08, 15.344], [-4.24, 4.36, 16.086], [0.679, 5.457, 16.465], [-3.34, 7.451, 16.428], [-1.319, 3.463, 16.472], [1.599, 2.524, 16.733], [-1.674, 5.818, 17.565], [-0.923, 1.077, 18.445], [-4.033, 6.172, 18.678], [-0.015, 4.16, 18.721], [-6.042, 4.158, 18.694], [-3.125, 3.275, 18.982], [1.622, 2.501, 19.844]]}}, {"contact_face": "(111)", "contact_strains_percent": [6.2, 2.2], "area_angstrom2": 80.4, "formula": "As46Ga39Hf26Mo39", "electron_barrier_eV": 0.62, "hole_barrier_eV": 0.61, "interface_energy_J_per_m2": 0.41, "rough_electron_barriers_at_the_semiconductors_upper_and_lower_faces_from_the_field_in_its_middle_eV": [0.74, 0.51], "k_mesh": [6, 2, 1], "largest_force_eV_per_angstrom": 0.056, "relaxation_settled": true, "thickest_mixed_layer_angstrom": 0.8, "contact_atoms": 65, "contact_atoms_over_3.6_angstrom_from_the_semiconductors": 45, "structure_from_the_learned_potential": {"lattice_angstrom": [[4.01, 4.01, 0.0], [-12.029, 8.019, 0.0], [1.735, -2.036, 39.093]], "species": ["Mo", "Mo", "Mo", "Mo", "Mo", "Mo", "Mo", "Mo", "Mo", "Hf", "Hf", "Hf", "Mo", "Mo", "Mo", "Hf", "Hf", "Hf", "As", "As", "As", "As", "As", "Hf", "Ga", "Ga", "Ga", "Ga", "As", "As", "As", "As", "As", "Ga", "Ga", "Ga", "Ga", "Ga", "As", "As", "As", "As", "As", "Ga", "Ga", "Ga", "Ga", "Ga", "As", "As", "As", "As", "As", "Ga", "Ga", "Ga", "Ga", "Ga", "As", "As", "As", "As", "As", "Ga", "Ga", "Ga", "Ga", "Ga", "As", "As", "As", "As", "As", "Ga", "Ga", "Ga", "Ga", "Ga", "As", "As", "As", "As", "As", "Ga", "Ga", "Ga", "Ga", "Ga", "As", "As", "As", "As", "As", "Ga", "Ga", "Ga", "Ga", "Hf", "As", "Ga", "As", "As", "As", "As", "As", "Hf", "Hf", "Hf", "Mo", "Mo", "Mo", "Hf", "Hf", "Hf", "Mo", "Mo", "Mo", "Mo", "Mo", "Mo", "Mo", "Mo", "Mo", "Hf", "Hf", "Hf", "Mo", "Mo", "Mo", "Hf", "Hf", "Hf", "Mo", "Mo", "Mo", "Mo", "Mo", "Mo", "Mo", "Mo", "Mo", "Hf", "Hf", "Hf", "Mo", "Mo", "Mo", "Hf", "Hf", "Hf"], "cartesian_positions_angstrom": [[-8.475, 10.52, -15.304], [-10.499, 8.49, -15.292], [-1.847, 3.732, -15.276], [-5.06, 7.21, -15.263], [-1.166, 1.125, -15.276], [-7.754, 7.884, -15.281], [-2.468, 6.445, -15.244], [-7.078, 5.221, -15.241], [0.148, 5.746, -15.241], [0.94, 3.118, -13.772], [-5.682, 9.982, -13.7], [-4.526, 4.343, -13.668], [-8.983, 8.979, -13.284], [-3.52, 7.783, -13.182], [-2.371, 2.053, -13.132], [-6.53, 6.935, -12.806], [-0.009, 0.048, -12.817], [-1.513, 5.148, -12.8], [-4.045, 5.969, -11.494], [-0.429, 2.594, -11.489], [-7.42, 9.689, -11.478], [-8.087, 5.462, -11.294], [-4.064, 2.704, -11.268], [2.027, 2.011, -10.758], [-6.015, 5.972, -9.886], [-2.061, 6.011, -9.877], [-2.167, 2.1, -9.792], [-5.835, 9.899, -9.632], [1.999, 3.914, -8.728], [-9.983, 8.133, -8.708], [-2.03, 8.003, -8.463], [-1.992, 4.069, -8.406], [-6.026, 7.891, -8.354], [0.01, 0.019, -7.237], [0.092, 3.991, -7.111], [-8.106, 8.047, -7.075], [-4.016, 4.001, -7.04], [-4.007, 8.002, -7.001], [0.009, 1.977, -5.717], [-8.039, 6.034, -5.664], [-8.024, 10.075, -5.715], [0.016, 5.986, -5.676], [-4.008, 5.993, -5.636], [-6.015, 10.024, -4.253], [-2.005, 6.015, -4.253], [-6.015, 6.015, -4.253], [2.005, 2.005, -4.253], [-2.005, 2.005, -4.253], [-10.024, 8.019, -2.835], [-6.015, 4.01, -2.835], [-6.015, 8.019, -2.835], [2.005, 4.01, -2.835], [-2.005, 4.01, -2.835], [-4.01, 8.019, -1.418], [0.0, 4.01, -1.418], [-4.01, 4.01, -1.418], [-8.019, 8.019, -1.418], [0.0, 0.0, -1.418], [-8.019, 6.015, 0.0], [0.0, 6.015, 0.0], [-4.01, 6.015, 0.0], [-8.019, 10.024, 0.0], [0.0, 2.005, 0.0], [-2.005, 6.015, 1.418], [2.005, 2.005, 1.418], [-2.005, 2.005, 1.418], [-6.015, 6.015, 1.418], [-6.015, 10.024, 1.418], [-2.005, 8.019, 2.835], [2.005, 4.01, 2.835], [-2.005, 4.01, 2.835], [-6.015, 8.019, 2.835], [-10.024, 8.019, 2.835], [0.0, 4.01, 4.253], [-8.019, 8.019, 4.253], [0.0, 0.0, 4.253], [-4.01, 4.01, 4.253], [-4.01, 8.019, 4.253], [0.002, 6.01, 5.662], [-7.971, 10.027, 5.671], [0.016, 1.999, 5.647], [-4.069, 6.014, 5.702], [-8.064, 6.021, 5.703], [-9.99, 9.942, 7.033], [-2.022, 5.977, 7.044], [-1.982, 1.955, 7.052], [-6.097, 6.096, 7.155], [-6.028, 10.115, 7.209], [-2.11, 7.997, 8.396], [1.919, 3.97, 8.449], [-1.908, 3.941, 8.479], [-9.66, 8.101, 8.585], [-6.054, 8.078, 8.724], [-11.852, 8.083, 9.421], [-4.059, 3.874, 9.548], [-3.925, 7.975, 10.031], [-1.352, 3.927, 10.93], [1.817, 3.933, 11.101], [-0.042, 5.965, 11.106], [-6.721, 8.238, 11.149], [-7.987, 10.511, 11.421], [-3.588, 5.548, 11.443], [0.052, 1.854, 11.523], [-6.158, 5.456, 11.578], [-8.893, 6.477, 11.634], [-4.041, 7.869, 12.893], [-9.544, 8.99, 12.938], [-2.49, 2.458, 13.122], [-1.684, 5.512, 13.247], [3.491, 4.165, 13.423], [-7.144, 6.918, 13.434], [-6.384, 9.968, 13.872], [-4.901, 4.674, 13.926], [0.482, 3.328, 14.062], [-2.87, 6.662, 15.394], [-0.229, 6.01, 15.446], [-8.315, 7.971, 15.472], [-10.996, 8.624, 15.489], [-5.558, 7.323, 15.45], [-8.984, 10.615, 15.495], [-7.596, 5.315, 15.468], [-2.244, 4.035, 15.496], [-1.587, 1.313, 15.577], [-6.279, 9.978, 17.037], [-4.922, 4.661, 17.044], [0.408, 3.316, 17.115], [-4.032, 7.767, 17.52], [-2.719, 2.447, 17.581], [-9.407, 9.09, 17.554], [-7.167, 6.879, 18.063], [-1.824, 5.567, 18.081], [3.518, 4.202, 18.111], [-4.491, 6.231, 19.634], [0.835, 4.882, 19.678], [-9.851, 7.542, 19.636], [-5.154, 8.884, 19.624], [-3.828, 3.553, 19.651], [1.505, 2.201, 19.67], [-2.484, 8.23, 19.638], [-1.164, 2.879, 19.683], [-7.839, 9.55, 19.64], [-7.162, 6.897, 21.198], [-1.826, 5.563, 21.237], [3.502, 4.208, 21.229], [-4.926, 4.68, 21.758], [0.371, 3.313, 21.767], [-6.288, 10.019, 21.729], [-4.036, 7.815, 22.236], [-2.741, 2.434, 22.263], [-9.423, 9.114, 22.216]]}, "structure_relaxed_in_r2scan": {"lattice_angstrom": [[4.01, 4.01, 0.0], [-12.029, 8.019, 0.0], [1.724, -2.037, 39.083]], "species": ["Mo", "Mo", "Mo", "Mo", "Mo", "Mo", "Mo", "Mo", "Mo", "Hf", "Hf", "Hf", "Mo", "Mo", "Mo", "Hf", "Hf", "Hf", "As", "As", "As", "As", "As", "Hf", "Ga", "Ga", "Ga", "Ga", "As", "As", "As", "As", "As", "Ga", "Ga", "Ga", "Ga", "Ga", "As", "As", "As", "As", "As", "Ga", "Ga", "Ga", "Ga", "Ga", "As", "As", "As", "As", "As", "Ga", "Ga", "Ga", "Ga", "Ga", "As", "As", "As", "As", "As", "Ga", "Ga", "Ga", "Ga", "Ga", "As", "As", "As", "As", "As", "Ga", "Ga", "Ga", "Ga", "Ga", "As", "As", "As", "As", "As", "Ga", "Ga", "Ga", "Ga", "Ga", "As", "As", "As", "As", "As", "Ga", "Ga", "Ga", "Ga", "Hf", "As", "Ga", "As", "As", "As", "As", "As", "Hf", "Hf", "Hf", "Mo", "Mo", "Mo", "Hf", "Hf", "Hf", "Mo", "Mo", "Mo", "Mo", "Mo", "Mo", "Mo", "Mo", "Mo", "Hf", "Hf", "Hf", "Mo", "Mo", "Mo", "Hf", "Hf", "Hf", "Mo", "Mo", "Mo", "Mo", "Mo", "Mo", "Mo", "Mo", "Mo", "Hf", "Hf", "Hf", "Mo", "Mo", "Mo", "Hf", "Hf", "Hf"], "cartesian_positions_angstrom": [[-8.481, 10.539, -15.292], [-10.492, 8.504, -15.279], [-1.84, 3.758, -15.259], [-5.071, 7.222, -15.264], [-1.173, 1.15, -15.269], [-7.774, 7.902, -15.254], [-2.499, 6.49, -15.251], [-7.113, 5.244, -15.208], [0.124, 5.798, -15.219], [0.913, 3.145, -13.781], [-5.701, 9.976, -13.703], [-4.566, 4.384, -13.665], [-8.987, 8.979, -13.254], [-3.48, 7.836, -13.109], [-2.326, 2.088, -13.128], [-6.484, 6.927, -12.796], [-0.036, 0.052, -12.824], [-1.484, 5.18, -12.814], [-4.026, 5.968, -11.472], [-0.391, 2.57, -11.459], [-7.442, 9.746, -11.427], [-8.101, 5.526, -11.29], [-4.048, 2.722, -11.283], [2.027, 1.966, -10.693], [-6.0, 5.983, -9.894], [-2.037, 5.99, -9.892], [-2.171, 2.095, -9.806], [-5.825, 9.916, -9.617], [1.997, 3.923, -8.72], [-9.99, 8.12, -8.651], [-2.023, 7.994, -8.479], [-1.998, 4.062, -8.386], [-6.021, 7.896, -8.34], [-0.007, 0.014, -7.225], [0.087, 3.985, -7.109], [-8.087, 8.041, -7.055], [-4.026, 3.997, -7.04], [-3.993, 7.999, -7.007], [0.007, 1.976, -5.706], [-8.035, 6.024, -5.654], [-8.024, 10.072, -5.7], [0.013, 5.985, -5.67], [-4.008, 5.994, -5.632], [-6.015, 10.024, -4.253], [-2.005, 6.015, -4.253], [-6.015, 6.015, -4.253], [2.005, 2.005, -4.253], [-2.005, 2.005, -4.253], [-10.024, 8.019, -2.835], [-6.015, 4.01, -2.835], [-6.015, 8.019, -2.835], [2.005, 4.01, -2.835], [-2.005, 4.01, -2.835], [-4.01, 8.019, -1.418], [0.0, 4.01, -1.418], [-4.01, 4.01, -1.418], [-8.019, 8.019, -1.418], [0.0, 0.0, -1.418], [-8.019, 6.015, 0.0], [0.0, 6.015, 0.0], [-4.01, 6.015, 0.0], [-8.019, 10.024, 0.0], [0.0, 2.005, 0.0], [-2.005, 6.015, 1.418], [2.005, 2.005, 1.418], [-2.005, 2.005, 1.418], [-6.015, 6.015, 1.418], [-6.015, 10.024, 1.418], [-2.005, 8.019, 2.835], [2.005, 4.01, 2.835], [-2.005, 4.01, 2.835], [-6.015, 8.019, 2.835], [-10.024, 8.019, 2.835], [0.0, 4.01, 4.253], [-8.019, 8.019, 4.253], [0.0, 0.0, 4.253], [-4.01, 4.01, 4.253], [-4.01, 8.019, 4.253], [0.016, 6.008, 5.657], [-7.962, 10.026, 5.661], [0.024, 2.005, 5.645], [-4.057, 6.012, 5.69], [-8.054, 6.02, 5.686], [-9.974, 9.94, 7.032], [-2.009, 5.961, 7.038], [-1.97, 1.97, 7.061], [-6.084, 6.101, 7.141], [-6.011, 10.104, 7.199], [-2.106, 7.995, 8.364], [1.971, 3.972, 8.428], [-1.889, 3.95, 8.491], [-9.62, 8.087, 8.566], [-6.004, 8.073, 8.716], [-11.809, 8.075, 9.423], [-4.051, 3.876, 9.52], [-3.894, 7.952, 10.016], [-1.334, 3.903, 10.977], [1.794, 3.884, 11.094], [-0.012, 5.955, 11.053], [-6.728, 8.257, 11.141], [-8.017, 10.476, 11.392], [-3.623, 5.572, 11.412], [0.118, 1.843, 11.49], [-6.156, 5.43, 11.513], [-8.891, 6.463, 11.555], [-4.032, 7.873, 12.9], [-9.509, 9.017, 12.987], [-2.52, 2.411, 13.137], [-1.709, 5.53, 13.231], [3.524, 4.152, 13.391], [-7.157, 6.909, 13.376], [-6.394, 9.949, 13.859], [-4.914, 4.668, 13.923], [0.486, 3.331, 14.06], [-2.899, 6.675, 15.394], [-0.267, 6.019, 15.422], [-8.308, 7.978, 15.474], [-11.004, 8.626, 15.462], [-5.577, 7.32, 15.436], [-8.994, 10.605, 15.5], [-7.616, 5.338, 15.462], [-2.24, 4.007, 15.487], [-1.588, 1.294, 15.575], [-6.303, 9.986, 17.022], [-4.936, 4.66, 17.009], [0.384, 3.326, 17.095], [-4.057, 7.776, 17.523], [-2.732, 2.447, 17.577], [-9.427, 9.088, 17.562], [-7.178, 6.88, 18.055], [-1.835, 5.561, 18.052], [3.509, 4.199, 18.092], [-4.509, 6.24, 19.622], [0.81, 4.904, 19.669], [-9.872, 7.553, 19.645], [-5.176, 8.899, 19.636], [-3.853, 3.574, 19.645], [1.484, 2.214, 19.662], [-2.5, 8.248, 19.641], [-1.185, 2.896, 19.672], [-7.865, 9.565, 19.64], [-7.183, 6.933, 21.212], [-1.862, 5.592, 21.233], [3.473, 4.249, 21.239], [-4.958, 4.711, 21.752], [0.35, 3.343, 21.756], [-6.302, 10.036, 21.725], [-4.064, 7.837, 22.246], [-2.761, 2.464, 22.274], [-9.446, 9.14, 22.226]]}}, {"contact_face": "(100)", "contact_strains_percent": [6.2, 6.2], "area_angstrom2": 64.3, "formula": "As36Ga32Hf22Mo32", "electron_barrier_eV": 0.5, "hole_barrier_eV": 0.73, "interface_energy_J_per_m2": 0.16, "rough_electron_barriers_at_the_semiconductors_upper_and_lower_faces_from_the_field_in_its_middle_eV": [0.9, 0.1], "k_mesh": [4, 4, 1], "largest_force_eV_per_angstrom": 0.111, "relaxation_settled": true, "thickest_mixed_layer_angstrom": 1.8, "contact_atoms": 54, "contact_atoms_over_3.6_angstrom_from_the_semiconductors": 34, "structure_from_the_learned_potential": {"lattice_angstrom": [[8.019, 0.0, 0.0], [0.0, 8.019, 0.0], [-2.368, 3.3, 39.784]], "species": ["Mo", "Mo", "Mo", "Mo", "Hf", "Hf", "Mo", "Mo", "Mo", "Mo", "Hf", "Hf", "As", "As", "Hf", "Hf", "As", "As", "Ga", "Ga", "Ga", "Ga", "As", "As", "As", "As", "Ga", "Ga", "Ga", "Ga", "As", "As", "As", "As", "Ga", "Ga", "Ga", "Ga", "As", "As", "As", "As", "Ga", "Ga", "Ga", "Ga", "As", "As", "As", "As", "Ga", "Ga", "Ga", "Ga", "As", "As", "As", "As", "Ga", "Ga", "Ga", "Ga", "As", "As", "As", "As", "Ga", "Ga", "Ga", "Ga", "As", "As", "As", "As", "Ga", "Ga", "Ga", "Ga", "Hf", "Hf", "As", "As", "As", "As", "Hf", "Hf", "Mo", "Mo", "Mo", "Mo", "Hf", "Hf", "Mo", "Mo", "Mo", "Mo", "Hf", "Hf", "Mo", "Mo", "Mo", "Mo", "Hf", "Hf", "Mo", "Mo", "Mo", "Mo", "Hf", "Hf", "Mo", "Mo", "Mo", "Mo", "Hf", "Hf", "Mo", "Mo", "Mo", "Mo", "Hf", "Hf"], "cartesian_positions_angstrom": [[4.836, 6.113, -15.508], [0.826, 2.1, -15.507], [2.828, 0.113, -15.501], [6.837, 4.122, -15.5], [7.77, 7.18, -14.675], [3.76, 3.17, -14.674], [2.827, 6.105, -13.786], [6.839, 2.097, -13.784], [4.823, 0.143, -13.714], [0.81, 4.15, -13.711], [5.862, 5.093, -12.939], [1.858, 1.076, -12.936], [0.697, 6.348, -12.187], [4.711, 2.343, -12.188], [6.678, 0.159, -11.626], [2.669, 4.172, -11.626], [3.985, 6.815, -11.585], [8.004, 2.791, -11.581], [6.106, 5.787, -10.169], [2.109, 1.78, -10.165], [6.051, 2.191, -9.887], [2.041, 6.199, -9.885], [6.038, 7.935, -8.65], [2.03, 3.926, -8.647], [1.934, 0.065, -8.43], [5.945, 4.075, -8.429], [4.031, 8.009, -7.144], [0.022, 3.999, -7.144], [7.93, -0.006, -7.058], [3.922, 4.004, -7.057], [4.005, 6.026, -5.691], [4.016, 1.98, -5.694], [8.025, 5.99, -5.694], [8.014, 2.016, -5.691], [6.015, 2.005, -4.253], [6.015, 6.015, -4.253], [2.005, 2.005, -4.253], [2.005, 6.015, -4.253], [6.015, 4.01, -2.835], [6.015, 0.0, -2.835], [2.005, 4.01, -2.835], [2.005, 0.0, -2.835], [0.0, 0.0, -1.418], [0.0, 4.01, -1.418], [4.01, 0.0, -1.418], [4.01, 4.01, -1.418], [0.0, 2.005, 0.0], [0.0, 6.015, 0.0], [4.01, 2.005, 0.0], [4.01, 6.015, 0.0], [2.005, 6.015, 1.418], [2.005, 2.005, 1.418], [6.015, 6.015, 1.418], [6.015, 2.005, 1.418], [2.005, 0.0, 2.835], [2.005, 4.01, 2.835], [6.015, 0.0, 2.835], [6.015, 4.01, 2.835], [4.01, 4.01, 4.253], [4.01, 0.0, 4.253], [8.019, 4.01, 4.253], [8.019, 0.0, 4.253], [4.005, 6.01, 5.686], [4.071, 2.006, 5.652], [7.976, 6.014, 5.688], [7.992, 2.007, 5.66], [2.03, 2.092, 6.961], [1.972, 5.935, 7.077], [5.988, 5.96, 7.169], [6.032, 2.022, 7.174], [2.081, 0.06, 8.312], [5.949, 3.986, 8.618], [2.026, 3.96, 8.551], [6.026, 7.983, 8.666], [0.252, 0.86, 9.704], [3.916, 0.864, 9.858], [8.03, 3.557, 10.041], [3.164, 6.45, 10.409], [3.935, 3.742, 10.437], [6.408, 7.63, 11.489], [0.863, 6.55, 11.568], [5.857, 2.279, 11.672], [4.864, 5.59, 12.232], [2.068, 3.078, 12.25], [3.484, 0.569, 12.82], [7.494, 4.416, 12.837], [2.433, 5.458, 13.517], [4.454, 3.413, 13.628], [0.348, 7.526, 13.859], [6.524, 1.358, 13.876], [5.504, 6.515, 14.651], [1.384, 2.366, 14.684], [2.459, 7.432, 15.386], [0.445, 5.434, 15.423], [4.433, 1.426, 15.456], [6.469, 3.451, 15.474], [3.432, 4.445, 16.28], [7.459, 0.411, 16.454], [6.448, 5.421, 17.22], [2.463, 1.415, 17.23], [4.428, 7.437, 17.219], [0.445, 3.445, 17.233], [5.44, 2.434, 18.115], [1.453, 6.428, 18.104], [4.434, 5.427, 18.978], [0.455, 1.434, 19.015], [6.435, 7.422, 19.018], [2.449, 3.441, 18.981], [7.454, 4.432, 19.869], [3.445, 0.42, 19.869], [2.441, 5.438, 20.745], [6.45, 1.428, 20.746], [0.441, 7.431, 20.743], [4.446, 3.427, 20.744], [1.442, 2.431, 21.632], [5.445, 6.435, 21.632], [0.428, 5.432, 22.522], [4.439, 1.421, 22.521], [2.443, 7.438, 22.519], [6.453, 3.426, 22.518], [3.426, 4.437, 23.377], [7.434, 0.425, 23.374]]}, "structure_relaxed_in_r2scan": {"lattice_angstrom": [[8.019, 0.0, 0.0], [0.0, 8.019, 0.0], [-2.4, 3.324, 39.783]], "species": ["Mo", "Mo", "Mo", "Mo", "Hf", "Hf", "Mo", "Mo", "Mo", "Mo", "Hf", "Hf", "As", "As", "Hf", "Hf", "As", "As", "Ga", "Ga", "Ga", "Ga", "As", "As", "As", "As", "Ga", "Ga", "Ga", "Ga", "As", "As", "As", "As", "Ga", "Ga", "Ga", "Ga", "As", "As", "As", "As", "Ga", "Ga", "Ga", "Ga", "As", "As", "As", "As", "Ga", "Ga", "Ga", "Ga", "As", "As", "As", "As", "Ga", "Ga", "Ga", "Ga", "As", "As", "As", "As", "Ga", "Ga", "Ga", "Ga", "As", "As", "As", "As", "Ga", "Ga", "Ga", "Ga", "Hf", "Hf", "As", "As", "As", "As", "Hf", "Hf", "Mo", "Mo", "Mo", "Mo", "Hf", "Hf", "Mo", "Mo", "Mo", "Mo", "Hf", "Hf", "Mo", "Mo", "Mo", "Mo", "Hf", "Hf", "Mo", "Mo", "Mo", "Mo", "Hf", "Hf", "Mo", "Mo", "Mo", "Mo", "Hf", "Hf", "Mo", "Mo", "Mo", "Mo", "Hf", "Hf"], "cartesian_positions_angstrom": [[4.853, 6.1, -15.519], [0.845, 2.091, -15.521], [2.836, 0.095, -15.5], [6.848, 4.102, -15.498], [7.762, 7.166, -14.716], [3.753, 3.158, -14.711], [2.829, 6.117, -13.785], [6.84, 2.109, -13.781], [4.826, 0.134, -13.701], [0.814, 4.138, -13.694], [5.825, 5.104, -12.923], [1.823, 1.086, -12.919], [0.722, 6.403, -12.214], [4.731, 2.396, -12.214], [6.673, 0.111, -11.658], [2.661, 4.122, -11.649], [3.995, 6.799, -11.561], [8.013, 2.772, -11.553], [6.145, 5.835, -10.135], [2.144, 1.821, -10.129], [6.057, 2.182, -9.905], [2.051, 6.189, -9.902], [6.036, 7.959, -8.629], [2.027, 3.945, -8.626], [1.942, 0.067, -8.441], [5.952, 4.08, -8.443], [4.032, 8.015, -7.14], [0.022, 4.004, -7.141], [7.941, 0.002, -7.064], [3.933, 4.011, -7.064], [4.003, 6.029, -5.684], [4.014, 1.988, -5.686], [8.023, 5.997, -5.687], [8.012, 2.019, -5.684], [6.015, 2.005, -4.253], [6.015, 6.015, -4.253], [2.005, 2.005, -4.253], [2.005, 6.015, -4.253], [6.015, 4.01, -2.835], [6.015, 0.0, -2.835], [2.005, 4.01, -2.835], [2.005, 0.0, -2.835], [0.0, 0.0, -1.418], [0.0, 4.01, -1.418], [4.01, 0.0, -1.418], [4.01, 4.01, -1.418], [0.0, 2.005, 0.0], [0.0, 6.015, 0.0], [4.01, 2.005, 0.0], [4.01, 6.015, 0.0], [2.005, 6.015, 1.418], [2.005, 2.005, 1.418], [6.015, 6.015, 1.418], [6.015, 2.005, 1.418], [2.005, 0.0, 2.835], [2.005, 4.01, 2.835], [6.015, 0.0, 2.835], [6.015, 4.01, 2.835], [4.01, 4.01, 4.253], [4.01, 0.0, 4.253], [8.019, 4.01, 4.253], [8.019, 0.0, 4.253], [3.998, 6.007, 5.686], [4.067, 2.002, 5.644], [7.974, 6.013, 5.682], [7.994, 2.006, 5.647], [2.03, 2.091, 6.972], [1.964, 5.939, 7.085], [5.982, 5.966, 7.167], [6.028, 2.014, 7.161], [2.068, 0.056, 8.342], [5.945, 3.982, 8.601], [2.021, 3.962, 8.55], [6.029, 7.986, 8.646], [0.225, 0.914, 9.708], [3.939, 0.901, 9.9], [8.016, 3.546, 10.021], [3.172, 6.47, 10.339], [3.942, 3.768, 10.438], [6.411, 7.611, 11.504], [0.9, 6.564, 11.586], [5.85, 2.286, 11.69], [4.866, 5.614, 12.246], [2.072, 3.079, 12.245], [3.49, 0.542, 12.847], [7.496, 4.43, 12.857], [2.474, 5.424, 13.584], [4.433, 3.448, 13.663], [0.367, 7.529, 13.841], [6.507, 1.354, 13.854], [5.499, 6.501, 14.696], [1.398, 2.404, 14.713], [2.465, 7.431, 15.401], [0.467, 5.437, 15.447], [4.441, 1.441, 15.457], [6.468, 3.458, 15.473], [3.446, 4.447, 16.31], [7.473, 0.408, 16.447], [6.461, 5.424, 17.238], [2.457, 1.41, 17.235], [4.438, 7.435, 17.233], [0.453, 3.437, 17.245], [5.446, 2.435, 18.13], [1.456, 6.429, 18.115], [4.459, 5.432, 19.001], [0.46, 1.426, 19.006], [6.449, 7.427, 19.001], [2.447, 3.428, 19.004], [7.461, 4.433, 19.874], [3.444, 0.421, 19.867], [2.438, 5.437, 20.737], [6.448, 1.424, 20.749], [0.442, 7.437, 20.748], [4.451, 3.434, 20.746], [1.433, 2.421, 21.619], [5.45, 6.439, 21.616], [0.437, 5.433, 22.517], [4.444, 1.417, 22.514], [2.446, 7.427, 22.513], [6.453, 3.418, 22.512], [3.404, 4.441, 23.376], [7.412, 0.431, 23.38]]}}], "notes_on_the_results": {"notes": ["in cells 1, 2 and 3 the two interfaces together are rich in the semiconductor's anions, as the search could choose among a face's endings and add atoms; a real contact with fewer to draw on could have another barrier", "at electron barriers under 0.23 eV the Fermi level is inside r²SCAN's own conduction band, whose electrons may hold the barrier up", "in 2 of its 3 cells the two crystals have mixed, so the interface isn't abrupt: the barrier there is that of the mixed layer found, and not of the contact's own crystal and face, and the interface energy includes the heat of that reaction, as far as this thin cell and short search let it go", "the search could add or remove atoms at the chemical potentials given, as if from a reservoir, and the interface energy includes what that gained; had the two crystals been their only source, with pure elements left over, the same cells would give 0.73 J/m², or less if those elements reacted in turn", "the calculated gap is 0.2 to 0.4 eV narrower than the measured one"]}, "run_times": ["structure search with the learned potential PET-MAD, 3 runs (85 to 150 atoms): 295 to 967 s each on 16 vCPUs (AMD EPYC, Intel Xeon).", "r²SCAN relaxation in our DFT code, 3 runs (85 to 150 atoms): 148 to 393 s each on 16 vCPUs (Intel Xeon).", "r²SCAN single point in our DFT code (85 atoms): 853 s on 16 vCPUs (AMD EPYC).", "r²SCAN single point in our DFT code (150 atoms): 176 s on 60 vCPUs (Intel Xeon).", "r²SCAN single point in our DFT code (122 atoms): 332 s on 16 vCPUs (AMD EPYC)."]}